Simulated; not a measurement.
{"formula": "CsCuNpS3", "space_group": "Cmcm", "property": "band gap", "method": {"name": "HSE06, without phonons or spin–orbit coupling", "program": "dft", "known_error": "We have no test on such magnets, and in our tests on four magnetic dioxides of actinides HSE06 missed the measured gap by 0.3 eV on average."}, "notes": ["The least direct gap is taken within one spin.", "HSE06's band edges were sought on its k-mesh, at points where the ground state's bands lie at or near their edges, and where its own levels pointed to a narrower gap. So a place that symmetry doesn't fix is usually taken from those bands, and is only rough.", "Spin–orbit coupling, which is left out, splits a partly filled f shell, and may change this gap markedly.", "Coordinates of k are in the reciprocal axes of the conventional cell.", "The remaining notes are on the crystal's structure and ground state.", "A partly filled 5f shell has several states in r²SCAN, and a calculation can end in one that is up to 0.1 eV per atom above the lowest, with another gap and another ranking of the magnetic orders.", "The ground state's moments on neptunium are the spins alone, without the orbital moments that spin–orbit coupling brings. The real moments on neptunium, and their order, may be quite different, or they may vanish.", "r²SCAN puts the filled 5f levels of neptunium too high and the empty ones too low, so the real gap may be much wider than r²SCAN's.", "r²SCAN+rVV10 can choose the wrong magnetic order, or give one to a crystal that really has none."], "caution": "The crystal's structure or ground state is in some doubt; see the notes after the results.", "structure": {"cell": {"a": 3.984, "b": 15.132, "c": 10.293}, "sites": [["Cs", "4c", 0, 0.2602, 0.25], ["Cu", "4c", 0, 0.5354, 0.25], ["Np", "4a", 0, 0, 0], ["S", "4c", 0, 0.9489, 0.25], ["S", "8f", 0, 0.3856, 0.5598]], "relaxed_in": "r²SCAN+rVV10", "starting_structure": "a measured one from the Crystallography Open Database"}, "values": {"band_gap_eV": 2.04, "gap_type": "indirect", "valence_top_at": "zone-boundary point k = (0.5, 0.5, 0)", "conduction_bottom_at": "near k = (0.35, 0, 0)", "least_direct_gap_eV": 2.07, "least_direct_gap_at": "zone-boundary point k = (0.5, 0.5, 0)", "band_gap_with_spin_orbit_eV": null}, "ground_state": {"method": "r²SCAN+rVV10", "program": "dft", "energy_above_hull_meV_per_atom": 0, "band_gap_eV": 0.89, "band_gap_with_spin_orbit_eV": 0.8, "magnetic_order": "ferromagnetic", "kind_of_order_is_decided_in_this_method": false}, "notes_on_the_results": {"notes": ["Both edges belong to the majority spin.", "HSE06 with spin–orbit coupling isn't set up here for magnets. The change that the coupling makes in r²SCAN+rVV10 would leave a gap of 1.95 eV, but what it does to this partly filled shell there needn't hold in HSE06.", "The remaining notes are on the crystal's structure and ground state.", "The magnetic order is undecided, since the states that were compared may fill their orbitals differently."]}, "run_times": {"this_property": ["HSE06 single point with band energies, with its SCF unconverged (12 atoms, 24 k-points, bands at 7 k-points, spin-polarised): 53 s on 16 vCPUs (AMD EPYC).", "HSE06 single point with band energies, 2 runs (12 atoms, 24 k-points, bands at 7 k-points, spin-polarised): 3.8 to 7.3 min each on 16 vCPUs (AMD EPYC).", "PBEsol+U single point, 2 runs (12 atoms, 10 k-points, spin-polarised): 8 to 16 s each on 4 vCPUs (AMD EPYC).", "PBEsol+U search for the lowest filling of the orbitals (12 atoms, 10 k-points, spin-polarised, light settings): 40 s on 4 vCPUs (AMD EPYC).", "Together these used 3.3 vCPU-hours."]}}